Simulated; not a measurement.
{"formula": "Pd6Zn2P", "space_group": "P-62m", "property": "Bader charges", "method": {"name": "r²SCAN, with Bader's analysis of the density", "program": "our DFT code", "known_error": "In our tests on over 100 crystals, our DFT code's and VASP's mean charges of an element differed by 0.01 e in the median, and by about 0.3 e at most, in perchlorates, where our DFT code's match a calculation with all the electrons."}, "notes": ["Sites are numbered by element in the order of the structure's list, and are given only where an element's atoms differ by 0.05 e or more.", "A Bader charge is not an oxidation state: in a salt it's usually smaller, and in an alloy it also counts how the atoms share the space.", "Our own script averages the atoms' charges, and gives any maximum of the density on a bond between two like atoms of a non-metal or metalloid to those atoms.", "Electrons between the atoms, as in an electride, count as an atom's unless the density has a maximum there."], "structure": {"cell": {"a": 6.746, "c": 3.304}, "sites": [["Pd", "3f", 0.2488, 0, 0], ["Pd", "3g", 0.5973, 0, 0.5], ["Zn", "2c", "1/3", "2/3", 0], ["P", "1b", 0, 0, 0.5]], "relaxed_in": "r²SCAN", "starting_structure": "a calculated one from the Alexandria database"}, "values": {"mean_charges_e": {"Pd": -0.17, "Zn": 0.47, "P": 0.1}, "charges_of_unlike_sites_e": {"Pd1": -0.14, "Pd2": -0.2}, "mean_basin_volumes_Å3": {"Pd": 16.0, "Zn": 11.3, "P": 11.7}}, "ground_state": {"method": "r²SCAN", "program": "our DFT code", "energy_above_hull_meV_per_atom": 56, "magnetic_order": "none"}, "run_times": {"this_property": ["Our DFT code, r²SCAN single point with Bader charges (9 atoms, 960 k-points): 64 s on 4 vCPUs (Intel Xeon)."]}}